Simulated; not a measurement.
{"material": "amorphous Si₀.₇Hf₀.₃O₁.₇₁N₀.₁₉ on GaN", "family": "amorphous insulators on GaN and silicon carbide", "design": {"channel": "GaN", "host": "Si", "guest": "Hf", "share": 0.3, "nitrogen": 0.1}, "what": "band alignment of amorphous Si₀.₇Hf₀.₃O₁.₇₁N₀.₁₉ on GaN(0001)", "method": "The line-up is the mean of 10 stacks in r²SCAN, and the insulator's edges are the median of 6 vibrating cells in dielectric-dependent PBE0. All were quenched with the learned potential PET-MAD. The channel's edges are HSE06's, with spin–orbit coupling. The code is our DFT code, but for the channel's lattice and spin–orbit shift and the permittivity, which are VASP's. The interfaces are abrupt, with no interlayer. A stack has a gap if r²SCAN gives it over 0.3 eV at its one k-point. The others are averaged in, and the barriers are unsound if they are the majority. The optical permittivity is from r²SCAN in VASP.", "check_against_measurements": {"summary": "Barriers for holes were compared with 18 photoemission values from three groups, mostly of simple oxides on GaN. A change of insulator within one group's values was 0.63 eV off, against 1.03 eV for predicting no change, but among the metal oxides alone it was hardly better than predicting no change. Barriers for electrons failed the same check (1.6 eV off, no better than no change), and oxynitrides, the interface's own dipole and the other properties are unchecked.", "properties": {"barrier for holes": {"bar": "missed, with an error in a change of 0.63 eV, where 0.5 was allowed and predicting no change gives 1.03", "least_change_taken_as_resolved": "0.65 eV"}}, "failed": {"barrier for electrons": "an error in a change of 1.63 eV, against a bar of 0.50 and 1.60 for predicting no change"}}, "known_limit": "Against 12 measured cases on GaN and SiC, ten of this method's conduction edges were within about 0.8 eV, as often high as low. MgO's was about 3 eV too low, and that of an oxide of Al and Ti 1.5 eV too high. So a change in the barrier for electrons between insulators was no better than predicting none.", "caveats": ["By our own rule, a cell is partly crystallised if its cations' strongest Bragg peak is over half a perfect crystal's. Glassy ones have 0.15 to 0.4 of it, and some lie between.", "The hybrid's gaps of these glasses can miss those of real films by about 2 eV either way. Silica's is 9.9 eV against a measured 8.9 (Afanas'ev and Stesmans, 2000), and MgO's barriers on GaN are 2.3 eV for holes and 0.1 for electrons, against a measured 1.2 and 2.8 (Supardan and colleagues, 2019)."], "against_photoemission": "This very pair wasn't compared. In the check's SiO₂ on GaN, the barrier for holes is within 0.1 eV of the median of 2 series of measurements (whose values span 1.2 eV). Nitrogen moves the valence edge, and this design may miss by another amount.", "percent_of_stacks_with_a_gap": 100.0, "channel_gap_ev": 3.154, "values": {"electron_barrier_ev": 3.323, "hole_barrier_ev": 1.114, "insulator_gap_ev": 7.591, "density_g_cm3": 3.913, "optical_permittivity": 2.648}, "standard_errors_of_sampling": {"electron_barrier_ev": 0.167, "hole_barrier_ev": 0.167, "insulator_gap_ev": 0.209, "density_g_cm3": 0.074, "optical_permittivity": 0.04}, "partly_crystallised_but_counted_with_the_rest": {"stacks": "0 of 10", "cells_of_the_glass": "0 of 6"}, "definitions": "The barrier for holes is the channel's valence edge less the insulator's, and that for electrons is the insulator's conduction edge less the channel's. By our own rule, the glass's valence edge passes over one filled level for every 20 anions, which in oxides usually puts it 0.2 to 0.7 eV under the highest, and with nitrogen can put it further. Its conduction edge passes over up to as many empty levels that are spread over fewer than ten atoms.", "run_times": ["r²SCAN and HSE06 on the channel's crystal in our DFT code (4 atoms): 11 s on 16 vCPUs (Intel Xeon).", "melt, quench and vibrations of the glass with PET-MAD, 6 runs (116 atoms): 943 to 2,788 s each on 4 vCPUs (AMD EPYC, Intel Xeon).", "r²SCAN relaxation of the glass in our DFT code, 6 runs (116 atoms): 164 to 532 s each on 16 vCPUs (AMD EPYC, Intel Xeon).", "levels of the glass in our DFT code, once with HSE06 and twice with dielectric-dependent PBE0, 6 runs (116 atoms): 365 to 622 s each on 16 vCPUs (AMD EPYC, Intel Xeon).", "melt and quench of the insulator on the channel with PET-MAD, 10 runs (293 atoms): 816 to 1,824 s each on 16 vCPUs (AMD EPYC, Intel Xeon).", "r²SCAN relaxation of the stack in our DFT code, 10 runs (383 atoms): 462 to 1,471 s each on 16 vCPUs (Intel Xeon)."]}